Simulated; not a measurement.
{"step": "Ru(EtCp)2* → Ru(EtCp)* + (EtCp)*", "covered_by": "H*, 22 in the cell, or 13.6 a nm²", "abbreviations": {"EtCp": "ethylcyclopentadienyl, C7H9"}, "face": "RuAl(100)", "about": "Part of a network of reactions for the thermal atomic layer deposition of RuAl on itself. The slab was cut from the crystal at rev-vdW-DF2's lattice (a = 2.993 Å), and is 8.8 Å thick, with its lowest 57% of atoms held and Al outermost. In rev-vdW-DF2 it had the lowest surface energy of 8 endings of 5 low-index faces that aren't polar, each in its smallest cell, at chemical potentials midway between those of the film's equilibria with its two neighbouring solids. In rev-vdW-DF2's tests of this slab with Cl, CO and an adatom, a finer k-mesh than the energies' moved an energy of adsorption by up to 0.02 eV (0.9%), a wider cell (where the site was the same) by 0.02 eV (0.9%), and more held layers by 0.02 eV (1.2%), where the percentages are of those energies' mean size.", "method": "Plane-wave PAW DFT in our DFT code. rev-vdW-DF2 made the structures and vibrations, from starts that learned potentials proposed, and r²SCAN+rVV10, optB88-vdW and RPBE are single points on those structures. optB88-vdW is close kin to rev-vdW-DF2, so their agreement shows little. RPBE has no dispersion, so it binds large fragments too weakly, to the slab and to each other. A star marks what is adsorbed. Energies are electronic, with no zero-point energy unless they say so. PET-MAD ran with D3 dispersion. The slab is Al72Ru54, with its lowest 72 atoms held, in a cell of 1.61 nm² by 27.5 Å, with a dipole correction. Its k-mesh is 2×2 shifted for structures and 3×3 for energies, which are extrapolated from a Gaussian smearing of 0.2 eV. Each energy had a search for lower electronic states. rev-vdW-DF2's also tested for a magnet, and the other methods have spin only where it found one. In a bond or a structure the slab's atoms are marked (s) and the layer's (l), and z is from the slab's highest atom under the layer alone. Atoms count as bonded within 1.22 times the sum of their covalent radii plus 0.1 Å, and hollows of different stacking aren't told apart. Wavenumbers are with the slab held still, so by the reduced mass the stretch of a bond to one of its atoms is too low, by up to about half where that atom is much the lighter. The layer is held still too, so the stretch of a heavy atom's bond to one of its light atoms can be several times too low. The layer's copies are spectators, and whatever the equation names is added to them. Every structure has that same count, which stay whole on the slab but are arranged anew, and its energy is taken against the layer alone, as its own search arranged it, which needn't be the lowest way. What is added can squeeze the spectators into the rest of a small cell, which can cost more than on a wide face at this coverage. Only a metal atom that is added, bare or in a complex, may bond to spectators, and not if one of its ligands is their like. Any other bond to one counts as another species, and so as another step. Whether such a layer would form, or last at a process's temperature, isn't tested here. Each reactant and product is at its lowest found, in a cell of its own with the whole layer. But Ru(EtCp)2* was sought by landing the free molecule, so a lower form may lie behind a barrier. A path may pass through such a form, and the values still count from the given one.", "the_layer_alone_in_rev-vdW-DF2": {"copies_by_their_bonds": {"H to 1 Ru": 13, "H to 1 Al": 9}}, "search": "The learned potential PET-MAD began 32 scans, tried tops in 32 further arrangements of the spectators, and refined the lowest. DFT tried 1 of its lowest paths, and a lower one may exist. Moves between sites, of the spectators too, are taken to be faster than the step.", "known_errors": ["Against 15 barriers of small molecules on Ru, Rh, Ir and NiAl, derived from measurements (three are those of functionals that match molecular beams, one of them RPBE), the mean absolute error was 0.41 eV (46% of the mean size) in rev-vdW-DF2, 0.50 (55%) in r²SCAN+rVV10, 0.35 (39%) in optB88-vdW and 0.16 (18%) in RPBE. On average rev-vdW-DF2 put the 7 from the gas 0.56 eV (77%) too low, the 5 splittings on the surface 0.29 eV (31%) too low and the 3 recombinations 0.28 eV (22%) too high. In rev-vdW-DF2, 29 differences between them of over 0.2 eV (0.87 on average) were 58% off, and 86% had the right sign. So rev-vdW-DF2 missed our pass mark (0.2 eV and 25%, with differences under 50% off and 85% right in sign). RPBE met it. Trends between faces are barely tested. No measured case had a halogen, a precursor or a large ligand, or was on Mo or a silicide.", "In all 26 whole reactions that were checked against tabulated enthalpies (of metal halides, carbonyls and RuO₄), all four methods put the way from the gaseous precursor to the film too far uphill, by a mean 1.6 to 1.9 eV a molecule (47% to 57% of the mean size). Their spread doesn't show this error, and how it's shared among the steps is unknown.", "That check is of clean faces. Among spectators only two values were checked, water's binding among O on Ru and CO's barrier to burning among O on Rh (with 0.44 of a layer, against the measured 0.5), and the mean absolute error was 0.18 eV (20% of the mean size) in rev-vdW-DF2, 0.33 (37%) in r²SCAN+rVV10, 0.18 (21%) in optB88-vdW and 0.27 (30%) in RPBE. These are too few for a pass.", "A lower arrangement may exist. A fragment that is no step's reactant has seldom had such a start.", "Of 161 random states and tops on covered faces, a search twice as long from another seed found one lower by over 0.1 eV for 29 (18%), by 1.12 eV at most, and only a higher one for 25. It found one for 1 of the 2 that had none.", "In 14 random cases with no spin in the narrower cells, VASP's r²SCAN+rVV10 gave the saddles' heights over their two ends within 0.008 eV of this program's on average (1.0% of their mean size), and 0.04 eV at worst."], "outcome": "The top is a saddle that was converged on DFT's forces, with a negative curvature along its mode. DFT relaxations from its two sides gave the structures before and after it. Those could stop at 0.05 eV/Å, so either may be a shelf and no true minimum. It's the highest point of a path of several stages, not all of which DFT followed. The reactants are still whole on both sides of this saddle, so it only changes how they're bound. ", "top_above_the_reactants_eV": {"covered": {"rev-vdW-DF2": 1.39}}, "top_above_the_free_molecule_eV": {"covered": {"rev-vdW-DF2": -0.23, "r²SCAN+rVV10": -0.19, "optB88-vdW": -0.43, "RPBE": 1.58, "range": "2.01 eV, 331% of their mean size (0.24 eV without RPBE)", "signs": "differ, but only by RPBE's"}}, "rates": {"about": "By transition-state theory, at kT/h over the highest in free energy of the top and the two sides, with no tunnelling, diffusion or count of equivalent paths. Where two fragments meet, a constant is per site, and is to be multiplied by both coverages. The adsorbate's atoms vibrate harmonically on a rigid slab, with imaginary modes and those under 50 cm⁻¹ raised to that, which understates the entropy of what is loosely bound. They leave out the layer's own vibrations and the entropy of its arrangements. The products apart have no energy here, so no rise to them is counted.", "°C": [200, 300, 400], "forward": {"rev-vdW-DF2_zero_point_change_to_the_top_eV": -0.15, "rev-vdW-DF2_prefactor_over_the_top_at_300_°C_per_s": "1.9e+12", "log10_rate_constant_per_s": {"rev-vdW-DF2": [-0.9, 1.4, 3.0], "r²SCAN+rVV10": [-2.6, 0.0, 1.9], "optB88-vdW": [-0.1, 2.1, 3.6], "RPBE": [-2.7, -0.1, 1.8], "range": [2.6, 2.2, 1.8], "range_without_RPBE": [2.5, 2.1, 1.7]}}, "from_the_gas": {"about": "Of an ideal gas that is trapped at every collision, and then either leaves or takes this step, on 15 sites a nm². It assumes a free way to where the path begins, which may be a ready hole in the layer, so the real chance may be orders of magnitude lower.", "collisions_per_site_and_s_at_10_Pa": [4800.0, 4300.0, 4000.0], "log10_chance_per_collision_if_the_way_in_is_free": {"rev-vdW-DF2": [-2.2, -2.7, -3.0], "r²SCAN+rVV10": [-2.6, -3.0, -3.3], "optB88-vdW": [-0.3, -0.9, -1.5], "RPBE": [-21.4, -18.6, -16.6], "range": [21.1, 17.7, 15.1], "range_without_RPBE": [2.3, 2.1, 1.8]}}}, "in_rev-vdW-DF2": {"apart": {"Ru(EtCp)2*": "C to 1 Al"}, "along_the_path": {"before": {"eV_against_the_top_on_the_structures_mesh": -1.26, "parting_Ru1–C12_Å": 2.15, "bonded": "C to 1 Al"}, "top": {"eV_against_the_top_on_the_structures_mesh": 0.0, "parting_Ru1–C12_Å": 2.29, "bonded": "C to 1 Al (×4)"}, "after": {"eV_against_the_top_on_the_structures_mesh": -0.61, "parting_Ru1–C12_Å": 2.44, "bonded": "C to 1 Al (×3); Ru to a spectator's H"}}, "at_the_top": {"bonds_to_the_slab_Å": {"C10–Al(s)": [2.42], "C12–Al(s)": [2.08], "C14–Al(s)": [2.06], "C16–Al(s)": [2.12]}, "own_bonds_Å": {"C2–C6": 1.52, "C6–C9": 1.5, "C9–C10": 1.39, "Ru1–C12": 2.29, "C10–C12": 1.51, "Ru1–H13": 1.85, "C12–H13": 1.19, "Ru1–C14": 2.31, "C12–C14": 1.55, "Ru1–H15": 1.81, "C14–H15": 1.2, "C9–C16": 1.45, "C14–C16": 1.55, "C18–C22": 1.53, "Ru1–C25": 2.17, "C22–C25": 1.5, "Ru1–C26": 2.12, "C25–C26": 1.44, "Ru1–C28": 2.12, "C26–C28": 1.45, "Ru1–C30": 2.15, "C28–C30": 1.43, "Ru1–C32": 2.12, "C25–C32": 1.44, "C30–C32": 1.44}, "bader_charge_e": -1.4, "bader_charges_e": {"Ru1": 0.57, "C2": 0.02, "C6": 0.04, "C9": -0.06, "C10": -0.32, "C12": -0.61, "C14": -0.62, "C16": -0.5, "C18": 0.04, "C22": 0.07, "C25": -0.07, "C26": -0.09, "C28": -0.08, "C30": -0.09, "C32": -0.1}, "work_function_eV": {"the_layer_alone": 5.13, "with_it": 3.97}, "wavenumbers_cm-1": "88i 34 45 47 57 66 83 88 92 124 157 160 172 218 220 235 264 304 335 374 415 432 443 461 488 557 569 588 603 613 618 713 730 746 763 777 787 811 816 835 841 851 854 881 893 907 947 969 990 998 1015 1028 1030 1045 1045 1050 1057 1124 1184 1198 1212 1232 1245 1267 1297 1343 1349 1360 1363 1364 1370 1377 1382 1420 1431 1438 1444 1447 1456 1469 1483 2036 2167 2850 2900 2915 2926 2945 2955 2990 2990 3018 3019 3020 3057 3114 3128 3136 3148", "to_the_nearest_spectators_Å": ["H5–H(l) 2.23", "H27–H(l) 2.31", "H11–H(l) 2.45"]}}, "notes": ["Ru(EtCp)2* is bound differently on the clean face (no bond to the slab), so the two faces' values are of unlike states."], "doubts": ["The barrier to getting through the layer from the gas has no estimate here, and may be what limits this step."], "run_times": ["a search for a fragment's layers with the learned potential PET-MAD (164 atoms): 2,407 s on 16 vCPUs (Intel Xeon).", "anneals by molecular dynamics, and relaxations with a learned potential, and not DFT (148 atoms): 83 s on one shared H100.", "relaxations with a learned potential, and not DFT (148 atoms): 1 s on one shared H100.", "rev-vdW-DF2 relaxation of a slab in our DFT code, 4 runs (148 atoms): 71 to 135 s each on 16 vCPUs (AMD EPYC, Intel Xeon).", "rev-vdW-DF2 single point on a slab in our DFT code, with a search for lower electronic states, 4 runs (148 to 181 atoms): 49 to 952 s each on 16 vCPUs (AMD EPYC, Intel Xeon).", "a search for a fragment's poses with the learned potential PET-MAD (159 atoms): 1,028 s on 16 vCPUs (AMD EPYC).", "a search for a step's saddles with the learned potential PET-MAD, 2 runs (159 to 181 atoms): 8,559 to 8,593 s each on 16 vCPUs (Intel Xeon).", "a search for a fragment's poses among spectators with the learned potential PET-MAD (181 atoms): 797 s on 16 vCPUs (Intel Xeon).", "rev-vdW-DF2 search for a saddle and its ends in our DFT code, with the learned potential PET-MAD choosing the steps (181 atoms): 22,597 s on 16 vCPUs (Intel Xeon).", "r²SCAN+rVV10 single point on a slab in our DFT code, with a search for lower electronic states, 2 runs (148 to 181 atoms): 610 to 1,240 s each on 16 vCPUs (Intel Xeon).", "optB88-vdW single point on a slab in our DFT code, with a search for lower electronic states, 2 runs (148 to 181 atoms): 154 to 239 s each on 16 vCPUs (Intel Xeon).", "RPBE single point on a slab in our DFT code, with a search for lower electronic states, 2 runs (148 to 181 atoms): 53 to 144 s each on 16 vCPUs (AMD EPYC, Intel Xeon).", "rev-vdW-DF2 force constants of an adsorbate by finite differences in our DFT code, 6 runs (181 atoms): 1,116 to 1,501 s each on 16 vCPUs (AMD EPYC, Intel Xeon)."]}